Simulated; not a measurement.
{"formula": "Na10Se4S", "space_group": "I4/m", "property": "relaxed structure and formation energy", "method": {"name": "r²SCAN+rVV10", "program": "dft"}, "notes": ["A learned potential took the relaxation's first steps, and DFT finished it. No distortion of lower symmetry was looked for, except any that an order of spins or orbitals brings, so the crystal may be unstable against one.", "The hull is built from a list of measured and predicted phases of these elements, in the same method. Most of those were relaxed by a learned potential and then loosely by DFT, which in a few left the potential's cell as it was.", "A label such as Na1 counts that element's sites, in the structure's order.", "The formation energy is relative to bcc Na, trigonal Se and orthorhombic S₈.", "Our list of phases has no other structure of this formula, so none was compared.", "The gap in r²SCAN+rVV10 is typically 20 to 30% too narrow, by our tests."], "structure": {"cell": {"a": 10.587, "c": 6.697}, "sites": [["Na", "4d", 0, 0.5, 0.25], ["Na", "16i", 0.0985, 0.1963, 0.2453], ["Se", "8h", 0.2012, 0.3997, 0], ["S", "2a", 0, 0, 0]], "relaxed_in": "r²SCAN+rVV10", "before_relaxation": {"source": "a calculated one from the Alexandria database", "space_group": "I4/m", "cell": {"a": 10.73, "c": 6.791}, "sites": [["Na", "4d", 0, 0.5, 0.25], ["Na", "16i", 0.0984, 0.1962, 0.245], ["Se", "8h", 0.2012, 0.3996, 0], ["S", "2a", 0, 0, 0]]}}, "values": {"formation_energy_eV_per_atom": -1.254, "energy_above_hull_meV_per_atom": 2, "cohesive_energy_eV_per_atom": 2.94, "band_gap_eV": 2.7, "gap_is_direct": true, "least_direct_gap_eV": 2.7, "density_g_per_cm3": 2.56, "volume_Å3_per_atom": 25.02, "magnetic_order": "none", "dimensions_of_bonding": 3, "is_polar": false, "nearest_neighbours_Å": {"Na–S": 2.85, "Na–Se": 2.91}, "neighbours": {"Na1": "4 Se at 2.91 Å [NaSe₄ tetrahedron]", "Na2": "1 S at 2.85 Å and 3 Se (1 at 2.91 and 2 at 2.92 Å) [NaSSe₃ tetrahedron]", "Se": "8 Na (4 at 2.91 and 4 at 2.92 Å) [SeNa₈ cube]", "S": "8 Na at 2.85 Å [SNa₈ cube]"}, "shortest_distances_of_other_pairs_Å": {"Na–Na": 3.29}, "lowest_mixture_of_other_formulas": [{"formula": "Na2Se", "space_group": "Fm-3m", "share_of_atoms": 0.8, "formation_energy_eV_per_atom": -1.253, "structure_is_from": "the Materials Project"}, {"formula": "Na2S", "space_group": "Fm-3m", "share_of_atoms": 0.2, "formation_energy_eV_per_atom": -1.271, "structure_is_from": "the Materials Project"}], "energy_above_that_mixture_meV_per_atom": 2}, "notes_on_the_results": {"notes": ["Through its 4 Se, Na1 shares edges with 6 Na, and corners with 16 Na (Na–Se–Na 109 to 179°). Through its 3 Se and 1 S, Na2 shares edges with 6 Na, and corners with 16 Na (Na–S/Se–Na 109 to 180°).", "The relaxed crystal is itself among the listed phases, one from Alexandria.", "No moments survive from a start with parallel spins.", "The band gap is direct, at Γ."], "on_the_method": {"known_error": "On compounds with a large volume per atom in our tests, it missed measured formation enthalpies by 0.06 eV per atom and volumes by 1.7% on average. Its competing phases and elements may have used any of our builds. Put on one zero, their energies agreed within 0.13 meV per atom in nine of ten, but about one magnetic run in fifty ended in another state."}}, "run_times": {"relaxation_and_ground_state": ["The learned potential PET-MAD, first guess at the structure, which DFT may not use (15 atoms): 11 s on 4 vCPUs (AMD EPYC).", "r²SCAN+rVV10 single point, 2 runs (15 atoms): 22 s (32 k-points, spin-polarised) and 25 s (96 k-points) on 4 vCPUs (Intel Xeon).", "r²SCAN+rVV10 relaxation (15 atoms, 32 k-points, 4 steps): 6 s on 16 vCPUs (AMD EPYC).", "r²SCAN+rVV10 single point with band energies (15 atoms, 32 k-points, bands at 37 k-points): 6 s on 16 vCPUs (AMD EPYC).", "r²SCAN+rVV10 single point with band energies (15 atoms, 32 k-points, bands at 3 k-points): 15 s on 4 vCPUs (Intel Xeon).", "Together these used 8.1 vCPU-minutes."]}}